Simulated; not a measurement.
{"formula": "Ba4Cu3ScO9", "space_group": "Pm-3n", "property": "lattice thermal conductivity", "of": {"temperature_K": 600}, "method": {"name": "the phonons' Boltzmann equation with three-phonon, four-phonon and isotope scattering but none by electrons, and wave-like tunnelling between branches, on forces from r²SCAN", "program": "The DFT code, phono3py 4.13 and FourPhonon 1.3, with our own scripts for the force constants", "known_error": "In our test on six metals, against the lattice's part in published calculations that have the electrons' scattering, three came within 15% and three were about 2 to 4 times too high, and four carbides and nitrides that we checked for their high values were 4 to 9 times too high."}, "notes": ["The crystal is taken as perfectly ordered, and any mixing of its elements on one kind of site, as in a solid solution, would usually lower the conductivity, and greatly if their masses differ widely.", "The conductivity is a mean over directions, for the perfect lattice as it is at 0 K, whether or not that survives to this temperature.", "The force constants were fitted to the forces in 26 randomly displaced supercells, without the long-range forces of Born charges, which need a gap.", "In r²SCAN the crystal has no gap, or one of under 0.1 eV. Heat that electrons carry, which is most of a good metal's, is left out, and so is their scattering of phonons. In our test, InAs, InSb and black phosphorus, whose calculated gaps are under 0.1 eV, came within 13% of their measured conductivities. Cu, TiC and θ-TaN came within 15% of the lattice's part in published calculations that have that scattering, but W was 4 times as high. Al was about 2 to 3.5 times as high as published even without it. TiN, HfN, TaC and NbC, which were checked for their high values, were 4 to 9 times as high as published lattice parts.", "The strongest bonds set the cubic forces' share, which says little of a loosely held atom.", "The carriers' medians are weighted by the heat that each mode carries, and that of the free path needn't be the product of the other two. These medians follow whichever modes still carry the heat, so more scattering can raise them.", "Branches are counted from the lowest at each wavevector.", "The phonons' mesh has 125 wavevectors, and a listed mode's share of the heat is that of all its equivalent wavevectors together. The modes nearest Γ also stand for the longer waves that the mesh misses, so their shares, and those of the lowest frequencies, depend on the mesh.", "Tunnelling between branches is in the conductivity, and is left out of the shares of the heat and of the medians.", "The heat capacity and the diffusivity too are the vibrations' alone.", "The supercells' electrons are smeared by 0.2 eV, which weakens any anomaly that comes from the Fermi surface.", "Wavevectors q are in the reciprocal axes of the conventional cell."], "caution": "Some of these results are doubtful; see the notes after them.", "structure": {"cell": {"a": 7.938}, "sites": [["Ba", "8e", 0.25, 0.25, 0.25], ["Cu", "6b", 0, 0.5, 0.5], ["Sc", "2a", 0, 0, 0], ["O", "6c", 0.25, 0, 0.5], ["O", "12f", 0.2665, 0, 0]], "relaxed_in": "r²SCAN", "starting_structure": "a guess, made by putting other elements into another crystal's structure, and relaxing or resizing it with learned potentials"}, "values": {"conductivity_W_per_m_K": 2.3, "isotopically_pure_conductivity_W_per_m_K": 2.3, "conductivity_in_100_nm_grains_W_per_m_K": 1.9, "frequency_below_which_heat_is_carried_in_100_nm_grains_cm-1": {"50%": 63, "90%": 174}, "percent_of_heat_by_the_lowest_three_branches_in_100_nm_grains": 67, "lattice_thermal_diffusivity_mm2_per_s": 0.84, "isochoric_heat_capacity_MJ_per_m3_K": 2.69, "heat_carriers": {"median_free_path_nm": 16, "median_speed_km_per_s": 2.9, "median_lifetime_ps": 4.8, "percent_of_heat_capacity_that_carries_half_the_heat": 0.64}, "frequency_below_which_heat_is_carried_cm-1": {"50%": 61, "90%": 159}, "percent_of_heat_by_frequency_cm-1": {"0 to 50": 39, "50 to 75": 31, "75 to 100": 15, "100 to 125": 4, "125 to 150": 2, "150 to 175": 3, "175 to 200": 2, "200 to 225": 1, "over 225": 5}, "percent_of_heat_by_branch": {"1": 23, "2": 24, "3": 26, "4": 3, "5": 0, "6": 0, "7 to 102": 24}, "modes_that_carry_the_most_heat": [{"branch": 3, "at": "q = (1/5, 0, 0)", "equivalent_wavevectors": 6, "frequency_cm-1": 48, "speed_km_per_s": 5.3, "lifetime_ps": 8.9, "percent_of_heat": 10.4}, {"branch": 3, "at": "q = (1/5, 1/5, 0)", "equivalent_wavevectors": 12, "frequency_cm-1": 65, "speed_km_per_s": 4.9, "lifetime_ps": 5.7, "percent_of_heat": 9.6}, {"branch": 2, "at": "q = (1/5, 0, 0)", "equivalent_wavevectors": 6, "frequency_cm-1": 26, "speed_km_per_s": 3.0, "lifetime_ps": 19, "percent_of_heat": 7.1}, {"branch": 1, "at": "q = (1/5, 0, 0)", "equivalent_wavevectors": 6, "frequency_cm-1": 26, "speed_km_per_s": 3.0, "lifetime_ps": 19, "percent_of_heat": 7.1}, {"branch": 1, "at": "q = (1/5, 1/5, 0)", "equivalent_wavevectors": 12, "frequency_cm-1": 36, "speed_km_per_s": 2.9, "lifetime_ps": 8.6, "percent_of_heat": 5.0}, {"branch": 2, "at": "q = (1/5, 1/5, 0)", "equivalent_wavevectors": 12, "frequency_cm-1": 38, "speed_km_per_s": 3.0, "lifetime_ps": 7.5, "percent_of_heat": 4.7}, {"branch": 2, "at": "q = (2/5, 1/5, 0)", "equivalent_wavevectors": 24, "frequency_cm-1": 57, "speed_km_per_s": 2.6, "lifetime_ps": 4.8, "percent_of_heat": 3.6}, {"branch": 1, "at": "q = (2/5, 1/5, 0)", "equivalent_wavevectors": 24, "frequency_cm-1": 55, "speed_km_per_s": 2.5, "lifetime_ps": 4.7, "percent_of_heat": 3.3}], "heat_capacity_weighted_anharmonic_linewidth_percent_of_frequency": 5.8, "cubic_forces_at_classical_thermal_displacements_percent_of_harmonic": 25, "four_phonon_percent_of_heat_carrying_phonons_scattering": 8, "tunnelling_percent_of_conductivity": 22}, "ground_state": {"method": "r²SCAN", "program": "dft", "energy_above_hull_meV_per_atom": 0, "magnetic_order": "none"}, "notes_on_the_results": {"notes": ["The conductivity would be 7% higher without four-phonon scattering, and unchanged in the relaxation-time approximation.", "Our own correction for the longest sound waves, which phono3py's mesh samples poorly, gives 15% of the conductivity.", "The grains' walls are taken to scatter every phonon. The conductivity in grains includes 0.50 W/(m K) of tunnelling, which was calculated again with the walls' scattering added to the modes' widths.", "Tunnelling isn't calculated again for the mean values without four-phonon scattering and with one isotope of each element, but is held at 0.50 W/(m K).", "By the fitted force constants, the lowest optical mode at Γ is 87 cm⁻¹, with 99% of its kinetic energy on Ba; and the lowest mode of the waves that double the cell, at X, is 59 cm⁻¹, moving the atoms mostly across the wavevector, with 69% of its kinetic energy on Ba, 15% on Cu and 14% on O. A mode can be low because its atoms are heavy, so these shares needn't show which atom is held most loosely.", "At 600 K its phonons are strongly damped. Heat then also shifts their frequencies, which is left out, and can change the value by a third or more.", "A separate calculation of its harmonic spectrum, by frozen waves, found no imaginary mode at its own wavevectors.", "The remaining notes are on the crystal's structure and ground state.", "By the formula's charges, there are holes on its Cu or its anions, which r²SCAN may spread too far. So the real crystal may have moments or a gap, as most other salts with such holes do in our calculations."]}, "run_times": {"this_property": ["Drawing of randomly displaced supercells: 2 s on 4 vCPUs (AMD EPYC).", "r²SCAN single point, 30 runs: from 62 s (102 atoms, 18 k-points) to 3.7 min (170 atoms, 18 k-points) on 16 vCPUs (AMD EPYC), summing to 63 min.", "phono3py and FourPhonon, phonon Boltzmann transport with three-phonon scattering and randomly sampled four-phonon processes, after a fit of force constants to given forces (34 atoms, 125 three-phonon q-points): 71 s on 16 vCPUs (Intel Xeon).", "Together these used 17 vCPU-hours."]}}